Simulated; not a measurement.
{"formula": "Sc5Rh6Al", "space_group": "Immm", "property": "Bader charges", "method": {"name": "r²SCAN, with Bader's analysis of the density", "program": "our DFT code", "known_error": "In our tests on over 100 crystals, our DFT code's and VASP's mean charges of an element differed by 0.01 e in the median, and by about 0.3 e at most, in perchlorates, where our DFT code's match a calculation with all the electrons."}, "notes": ["A Bader charge is not an oxidation state: in a salt it's usually smaller, and in an alloy it also counts how the atoms share the space.", "Our own script averages the atoms' charges, and gives any maximum of the density on a bond between two like atoms of a non-metal or metalloid to those atoms.", "Electrons between the atoms, as in an electride, count as an atom's unless the density has a maximum there."], "structure": {"cell": {"a": 4.478, "b": 6.362, "c": 13.429}, "sites": [["Sc", "2a", 0, 0, 0], ["Sc", "4i", 0, 0, 0.339], ["Sc", "4j", 0.5, 0, 0.1683], ["Rh", "4h", 0, 0.2467, 0.5], ["Rh", "8l", 0, 0.2528, 0.1643], ["Al", "2d", 0.5, 0, 0.5]], "relaxed_in": "r²SCAN", "starting_structure": "a calculated one from the Alexandria database"}, "values": {"mean_charges_e": {"Sc": 1.57, "Rh": -1.56, "Al": 1.53}, "mean_basin_volumes_Å3": {"Sc": 9.8, "Rh": 22.3, "Al": 8.2}}, "ground_state": {"method": "r²SCAN", "program": "our DFT code", "energy_above_hull_meV_per_atom": 18, "magnetic_order": "none"}, "run_times": {"this_property": ["Our DFT code, r²SCAN single point with Bader charges (12 atoms, 480 k-points): 12 s on 16 vCPUs (AMD EPYC)."]}}